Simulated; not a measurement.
{"formula": "Sr2Ni(PO4)2", "space_group": "P2_1/c", "property": "surface energy and band edges", "of": {"face": "(1 0 -1)", "termination": "2 O, with O at 0.21 Å, O (out of PO2) at 0.84 Å, SrP at 1.02 Å, half a plane of P2O6 at 1.43 Å, PO (out of PO2) at 1.90 Å, SrO at 2.15 Å, O at 2.26 Å, O at 2.35 Å and Ni at 2.89 Å beneath it as cut"}, "method": {"name": "r²SCAN+U (U = 2.4 eV on Ni) on a slab", "program": "dft"}, "notes": ["The cut isn't flat, but goes round some atoms.", "The cut breaks 24.7 Sr–O (2.50 to 2.99 Å) and 1.5 Ni–O (2.03 Å) bonds per nm², for the two new faces together.", "With a U, the d or f electrons at a face may have several states, and no other was sought.", "The slab is bare and stoichiometric. A learned potential (PET-OMat) chose its cut and starting positions, from which r²SCAN+U relaxed it, with its middle held.", "The remaining notes are on the crystal's structure and ground state.", "In our tests on oxides of divalent Mn or Ni, the gap in r²SCAN with a U was mostly too narrow, by up to 1.8 eV.", "r²SCAN+U can choose the wrong magnetic order, or give one to a crystal that really has none."], "caution": "Some of these results are doubtful; see the notes after them.", "structure": {"cell": {"a": 11.69, "b": 9.978, "c": 9.029, "beta": 97.47}, "sites": [["Sr", "4e", 0.153, 0.1495, 0.6662], ["Sr", "4e", 0.189, 0.727, 0.3382], ["Sr", "4e", 0.494, 0.6155, 0.6957], ["Ni", "2a", 0, 0, 0], ["Ni", "4e", 0.3244, 0.1094, 0.3739], ["P", "4e", 0.043, 0.0678, 0.2889], ["P", "4e", 0.2873, 0.0739, 0.9911], ["P", "4e", 0.374, 0.6011, 0.0625], ["O", "4e", 0.0215, 0.1558, 0.1428], ["O", "4e", 0.0562, 0.5767, 0.7298], ["O", "4e", 0.0633, 0.5824, 0.1308], ["O", "4e", 0.1515, 0.1172, 0.3873], ["O", "4e", 0.1651, 0.0203, 0.9343], ["O", "4e", 0.2948, 0.7073, 0.1155], ["O", "4e", 0.296, 0.1296, 0.1494], ["O", "4e", 0.3152, 0.1882, 0.8846], ["O", "4e", 0.3441, 0.045, 0.6025], ["O", "4e", 0.3572, 0.6019, 0.8883], ["O", "4e", 0.3737, 0.5384, 0.4701], ["O", "4e", 0.4985, 0.6321, 0.1322]], "relaxed_in": "r²SCAN+U (U = 2.4 eV on Ni)", "starting_structure": "a measured one from the Crystallography Open Database", "slab": {"atoms": 234, "thickness_A": 22.7, "surface_cell": {"a": 9.98, "b": 13.81, "gamma": 90.0}}}, "values": {"surface_energy_J_per_m2": null, "ionisation_energy_eV": null, "electron_affinity_eV": null}, "ground_state": {"method": "r²SCAN+U", "program": "dft", "energy_above_hull_meV_per_atom": 0, "magnetic_order": "ferrimagnetic", "kind_of_order_is_decided_in_this_method": false}, "notes_on_the_results": {"notes": ["More than 3.5 Å below the face, neighbouring atoms move 0.8 Å against each other as the slab relaxes, so it may no longer be a piece of this crystal. So its figures are unreliable, and none is given as a value.", "The remaining notes are on the crystal's structure and ground state.", "The magnetic order is undecided, since the lowest states are too close to rank with confidence.", "The gap depends on the order: in r²SCAN+U and on the same k-points, another state, with opposed spins and no net moment, has a gap that is 0.06 eV wider."], "on_the_method": {"known_error": "None applies, since it gives no value."}}, "run_times": {"this_property": ["The learned potential PET-OMat, first guess at the structure, which DFT may not use (78 atoms): 17 s on 4 vCPUs (AMD EPYC).", "The learned potential PET-OMat, screening and relaxations of candidate slabs, 5 runs: from 12 s (at most 96 atoms) to 26 min (at most 200 atoms, 9 faces) on 16 vCPUs, summing to 44 min.", "r²SCAN+U relaxation in a fixed cell, 8 runs (4 k-points, spin-polarised, cell with vacuum): from 73 s (78 atoms, 5 steps) to 30 min (234 atoms, 10 steps) on 16 vCPUs (Intel Xeon), summing to 79 min.", "r²SCAN+U single point, 17 runs (spin-polarised): from 56 s (78 atoms, 3×3×3 k-mesh) to 28 min (234 atoms, 6 k-points, cell with vacuum) on 16 vCPUs (Intel Xeon), summing to 1.8 h.", "r²SCAN+U single point (234 atoms, 24 k-points, spin-polarised, cell with vacuum): 46 min on 32 vCPUs (Intel Xeon).", "r²SCAN+U single point with band energies, 6 runs (spin-polarised): from 23 s (78 atoms, 6 k-points, bands at 1 k-point) to 27 min (234 atoms, 6 k-points, bands at 12 k-points, cell with vacuum) on 16 vCPUs (Intel Xeon), summing to 70 min.", "HSE06 single point with band energies (78 atoms, 4 k-points, bands at 1 k-point, spin-polarised): 1.8 min on 32 vCPUs (Intel Xeon).", "HSE06 single point, 3 runs (4 k-points, spin-polarised, cell with vacuum): from 9.8 min (78 atoms) to 23 min (156 atoms) on 16 vCPUs (Intel Xeon), summing to 54 min.", "Together these used 121 vCPU-hours.", "These runs were for 5 cuts of its faces together."]}}